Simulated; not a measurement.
{"formula": "SrAg2TiF8", "space_group": "P2/m", "property": "Bader charges", "method": {"name": "r²SCAN, with Bader's analysis of the density", "program": "our DFT code", "known_error": "In our tests on over 100 crystals, our DFT code's and VASP's mean charges of an element differed by 0.01 e in the median, and by about 0.3 e at most, in perchlorates, where our DFT code's match a calculation with all the electrons."}, "notes": ["Sites are numbered by element in the order of the structure's list, and are given only where an element's atoms differ by 0.05 e or more.", "A Bader charge is not an oxidation state: in a salt it's usually smaller, and in an alloy it also counts how the atoms share the space.", "Our own script averages the atoms' charges, and gives any maximum of the density on a bond between two like atoms of a non-metal or metalloid to those atoms.", "The remaining notes are on the crystal's structure and ground state.", "r²SCAN puts Cu's and Ag's filled d levels too high, so such a compound's gap is typically 1 to 2 eV too narrow, and can close."], "values": {"mean_charges_e": {"Ag": 0.81, "Sr": 1.75, "Ti": 2.53, "F": -0.74}, "charges_of_unlike_sites_e": {"F1": -0.8, "F2": -0.69, "F3": -0.73}, "mean_basin_volumes_Å3": {"Ag": 20.4, "Sr": 17.5, "Ti": 6.5, "F": 14.0}}, "structure": {"cell": {"a": 4.372, "b": 7.307, "c": 5.617, "beta": 95.18}, "sites": [["Ag", "2i", 0, 0.2542, 0], ["Sr", "1g", 0.5, 0, 0.5], ["Ti", "1h", 0.5, 0.5, 0.5], ["F", "2m", 0.0106, 0, 0.2595], ["F", "2n", 0.141, 0.5, 0.2956], ["F", "4o", 0.3763, 0.3069, 0.6942]], "relaxed_in": "r²SCAN", "starting_structure": "a calculated one from the Alexandria database"}, "ground_state": {"method": "r²SCAN", "program": "our DFT code", "energy_above_hull_meV_per_atom": 64, "magnetic_order": "none"}, "run_times": {"this_property": ["Our DFT code, r²SCAN single point with Bader charges (12 atoms, 224 k-points): 24 s on 4 vCPUs (AMD EPYC)."]}}